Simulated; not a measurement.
{"property": "core-level binding energies and their shifts (XPS)", "surface": "bare GaN(10-10)", "species": "SiH3(NSi2H6) (trisilylamine), after a reaction on the surface. It is split into H7NSi3 (bonded to the surface's N) and 2 × H (bonded to the surface's Ga). Within the adsorbate 2 Si–H bonds opened.", "structure_from": "r²SCAN+rVV10 in our DFT code relaxed it, after a search with a learned potential. That search was for the whole adsorbate and met this product on the way, so other products may lie lower, and the barrier to it wasn't calculated. In that functional it lies at -5.30 eV from the clean slab and the free adsorbate.", "series": ["Core levels of the products of the adsorption of SiH3(NSi2H6) on the bare nonpolar faces of hexagonal semiconductors, changing the compound"], "slab": "The slab was cut from the bulk crystal, with 4 bilayers and a bare, relaxed back. The lowest 2 are held. Here its cell has 48 Ga, 49 N, 3 Si and 9 H in all, on 0.99 nm², which makes 1.01 of the added species per nm².", "definition": "A binding energy is the energy that takes one electron out of that atom's core shell, with the other electrons relaxed and the nuclei held, as in the main line of an X-ray photoelectron spectrum (XPS). It counts from the clean face's vacuum level, with the substrate's own lines held where they are on the clean face, as spectra are aligned in practice. A measured spectrum counts from the sample's Fermi level, and so lies several eV lower, so it's the distances between the lines here, the substrate's included, that compare with one. A shift is this line less the other, so that a positive one is a higher binding energy. Its initial-state part is the change in the depth of the shell's Kohn–Sham level without a hole, and its final-state part is the rest, which is negative where the hole is better screened. Satellites, multiplets and vibrations are left out.", "method": "Plane-wave PAW DFT in VASP 6.6.1, in r²SCAN, HSE06 and PBEsol, all on that one structure, with a cutoff of 450 eV, real-space projectors, Gaussian smearing of 0.05 eV, the Γ point, and the Coulomb kernel cut off across the vacuum. The PAW files are Ga_d, N_GW, Si_GW and H. Each energy is the difference of two self-consistent total energies, with and without the hole (ΔSCF). The hole is spherical and has no spin, and the rest of the core is frozen. The runs have no spin. The electron leaves the slab. Our own classical correction turns the thin slab, with a hole in every cell, into a thick solid with one hole. It treats the hole as a charge in a layered dielectric (after Komsa and Pasquarello, Phys. Rev. Lett. 110, 095505, 2013), whose permittivity is the slab's own answer to a field in r²SCAN. With a hole the bands' fillings are held, with few or no empty bands, so VASP's warnings of too few bands and of their order are expected. The energy is minimised until a step gains under 3 meV, or for at most 16 steps (twice, if those still gain over 30), in PBEsol from the ground state's orbitals, and then in each other functional from the last one's. That aims at the state which grows out of the ground state, though where the hole pulls an empty level down, electrons can drift into it. Charges are Bader's, from critic2, and count the hole's own. They're only a rough guide to a shift, since a hole makes its atom's basin swell, and the border between two atoms of one element moves easily. So a species' gain of Bader electrons overstates what the hole draws from the slab, most of all where its atom is bonded to the surface. A bond here is a distance within about 0.4 Å of the sum of two covalent radii. For H that is 0.3 Å, so a line's fragment may be named without an H that bridges to the surface.", "scale": "The calculation gives only differences, so each functional is made to match one measured line of each element, which no shift depends on: Si 2p3/2 at 107.1 eV in SiH4 gas (our estimate from the 107.3 eV that Ozaki et al., 2016 give for Si 2p, which we take for the doublet's centre); N 1s at 405.52 eV in NH3 gas (as given by Jana and Herbert, 2023); Ga 2p3/2 at 1116.4 eV from the Fermi level in gallium (as given by the X-Ray Data Booklet), with HSE06 made to match r²SCAN on GaMe3 gas instead. ", "known_errors": "Our lab check was on OH, water and small molecules on oxides, half of them on TiO₂. r²SCAN missed 14 measured shifts between two lines of one element in one sample by 0.30 eV on average, or 11% of their mean size (HSE06 by 0.31 eV and PBEsol by 0.29 eV), and by 1.1 at most, and had the right sign in 14 of the 14 of 0.2 eV or more. It missed 4 distances between lines of unlike elements by 0.34 eV on average, or 0.16% (HSE06 by 0.26 eV and PBEsol by 0.53 eV), and by 0.5 at most. That met our own marks. It had no case like this one, with such a species on this sort of substrate, so these values' errors may be larger. The scale of Ga is set in a metallic crystal, and carries over to other materials less well. On such scales r²SCAN's binding energies of gases were off from measurements by -0.1 to +0.1 eV for Sn, -1.2 to -0.3 eV for Ti, -1.1 to -0.3 eV for Cr, +0.3 to +0.4 eV for Fe and +0.2 to +0.9 eV for Co (at most 0.3%), and no other element was tested. A distance between such a line and another element's has that error too, and shifts between like compounds should be surer. On the molecules by which we chose the PAW files, r²SCAN's shifts differed on average from those of all-electron PySCF, whose whole core relaxes, by 0.18 eV for Si (7%; 6 molecules; 0.11 eV in the final-state part alone), 0.04 eV for N (1%; 8 molecules; 0.02 eV in the final-state part alone) and 0.04 eV for Ga (2%; 4 molecules; 0.29 eV in the final-state part alone). In tests on a few insulators and semiconductors, a line moved by 0.03 eV on average and 0.16 at most with the holes twice as far apart, at the same coverage (21 holes, in PBEsol); by 0.03 eV on average and 0.10 at most with a thicker slab (9 holes, in PBEsol); by 0.01 eV on average and 0.08 at most with a finer k-mesh (15 holes, in PBEsol); by 0.03 eV on average and 0.13 at most with a cutoff of 600 eV and exact projectors (9 holes, in r²SCAN). Between our thin slabs of one compound, the distance of the substrate's own lines from each other varies by up to about 0.4 eV (0.7 in SrTiO₃). No shift of a surface species from a free molecule was checked against measurements, and such a one also has the error of the face's vacuum level. The lines are for this coverage, and include the field of the species in the other cells. In three PBEsol tests outside metals, a quarter of the coverage moved a line by 0.14 to 0.37 eV, or 14 to 27% of the species' change to the vacuum level. A line also depends on its structure: bonds 0.02 Å shorter moved one molecule's Hf 4f by 0.22 eV.", "substrate": {"about": "Its own lines are of a hole on one atom near the clean slab's middle, which is only 5 Å under its outermost atoms, moved by their initial-state shifts to the mean of that element's atoms there.", "binding_energy_eV": {"Ga 2p3/2": {"r²SCAN": 1121.56, "HSE06": 1121.52, "PBEsol": 1121.49}, "N 1s": {"r²SCAN": 401.79, "HSE06": 401.79, "PBEsol": 402.08}}, "electronic_permittivity_in_the_slab's_middle_in_r²SCAN": 5.8, "change_of_the_vacuum_level_from_the_clean_face's_in_r²SCAN_eV": -0.32}, "lines": [{"line": "Si 2p3/2", "atom": "Si1", "which_is": "Si in H7NSi3, bonded to 2 H and N, and to N of the surface", "atoms_like_it_with_itself": 2, "bond_lengths_ang": {"H": [1.47, 1.56], "N": [1.72], "surface N": [1.72]}, "height_over_the_clean_face's_outermost_heavy_atom_ang": 1.6, "binding_energy_eV": {"r²SCAN": 106.56, "HSE06": 106.57, "PBEsol": 106.47}, "shifts": [{"from": "free SiH3(NSi2H6)'s Si bonded to 3 H and N", "eV": {"r²SCAN": -0.6, "HSE06": -0.59, "PBEsol": -0.64}, "initial-state_part_in_r²SCAN_eV": 1.2, "final-state_part_in_r²SCAN_eV": -1.8}], "in_r²SCAN": {"bader_charge_without_and_with_the_hole_e": [2.84, 2.33], "species'_gain_of_bader_electrons_with_the_hole": 0.47, "correction_for_the_hole's_images_already_included_eV": 3.47}}, {"line": "N 1s", "atom": "N2", "which_is": "N in H7NSi3, bonded to 3 Si", "atoms_like_it_with_itself": 1, "bond_lengths_ang": {"Si": [1.72, 1.73, 1.76]}, "height_over_the_clean_face's_outermost_heavy_atom_ang": 2.4, "binding_energy_eV": {"r²SCAN": 403.18, "HSE06": 403.16, "PBEsol": 403.31}, "shifts": [{"from": "the substrate's own line", "eV": {"r²SCAN": 1.39, "HSE06": 1.37, "PBEsol": 1.23}, "initial-state_part_in_r²SCAN_eV": 0.37, "final-state_part_in_r²SCAN_eV": 1.02}, {"from": "free SiH3(NSi2H6)'s N bonded to 3 Si", "eV": {"r²SCAN": -0.69, "HSE06": -0.72, "PBEsol": -0.7}, "initial-state_part_in_r²SCAN_eV": 0.82, "final-state_part_in_r²SCAN_eV": -1.51}], "in_r²SCAN": {"bader_charge_without_and_with_the_hole_e": [-2.31, -1.73], "species'_gain_of_bader_electrons_with_the_hole": 0.24, "correction_for_the_hole's_images_already_included_eV": 3.65}}, {"line": "Si 2p3/2", "atom": "Si3", "which_is": "Si in H7NSi3, bonded to 3 H and N", "atoms_like_it_with_itself": 1, "bond_lengths_ang": {"H": [1.48, 1.48, 1.48], "N": [1.76]}, "height_over_the_clean_face's_outermost_heavy_atom_ang": 4.1, "binding_energy_eV": {"r²SCAN": 106.56, "HSE06": 106.53, "PBEsol": 106.52}, "shifts": [{"from": "free SiH3(NSi2H6)'s Si bonded to 3 H and N", "eV": {"r²SCAN": -0.6, "HSE06": -0.62, "PBEsol": -0.58}, "initial-state_part_in_r²SCAN_eV": 0.54, "final-state_part_in_r²SCAN_eV": -1.14}], "in_r²SCAN": {"bader_charge_without_and_with_the_hole_e": [2.73, 2.07], "species'_gain_of_bader_electrons_with_the_hole": 0.2, "correction_for_the_hole's_images_already_included_eV": 3.98}}, {"line": "N 1s", "atom": "N4", "which_is": "surface N bonded to 3 Ga, and to Si of the species", "atoms_like_it_with_itself": 2, "bond_lengths_ang": {"Ga": [1.95, 1.98, 2.05], "species Si": [1.72]}, "height_over_the_clean_face's_outermost_heavy_atom_ang": 0.0, "binding_energy_eV": {"r²SCAN": 402.46, "HSE06": 402.46, "PBEsol": 402.67}, "shifts": [{"from": "the substrate's own line", "eV": {"r²SCAN": 0.67, "HSE06": 0.67, "PBEsol": 0.59}, "initial-state_part_in_r²SCAN_eV": 0.29, "final-state_part_in_r²SCAN_eV": 0.38}], "in_r²SCAN": {"bader_charge_without_and_with_the_hole_e": [-1.89, -1.51], "correction_for_the_hole's_images_already_included_eV": 3.29}}, {"line": "Ga 2p3/2", "atom": "Ga5", "which_is": "surface Ga bonded to H and 3 N", "atoms_like_it_with_itself": 2, "bond_lengths_ang": {"H": [1.55], "N": [1.94, 1.96, 2.05]}, "height_over_the_clean_face's_outermost_heavy_atom_ang": 0.1, "binding_energy_eV": {"r²SCAN": 1121.93, "HSE06": 1121.86, "PBEsol": 1121.83}, "shifts": [{"from": "the substrate's own line", "eV": {"r²SCAN": 0.37, "HSE06": 0.35, "PBEsol": 0.34}, "initial-state_part_in_r²SCAN_eV": 0.23, "final-state_part_in_r²SCAN_eV": 0.14}], "in_r²SCAN": {"bader_charge_without_and_with_the_hole_e": [1.46, 1.77], "correction_for_the_hole's_images_already_included_eV": 3.26}}], "agreement_of_the_functionals": {"shifts_whose_sign_they_agree_on": 6, "shifts_whose_sign_they_disagree_on": 0, "their_mean_span": "0.06 eV, or 9% of the shifts' mean size"}, "clean_face's_top_atoms'_binding_energies_in_r²SCAN_eV": ["N bonded to 3 Ga, 0.0 Å deep: 400.98", "Ga bonded to 3 N, 0.3 Å deep: 1122.21", "Ga bonded to 4 N, 0.8 Å deep: 1121.22", "N bonded to 4 Ga, 0.9 Å deep: 402.21"], "structure": {"about": "In Å, with z along the outward normal. The atoms with lines are numbered, and the rest of the species and the slab's nearest atoms follow.", "cell_ang": [[10.845, 0.0, 0.0], [-4.937, 9.095, 0.0], [0.0, 0.0, 25.0]], "atoms": ["Si1 0.00 0.00 0.00", "N2 -1.19 -0.96 0.79", "Si3 -0.97 -1.52 2.45", "N4 0.37 -0.55 -1.59", "Ga5 -1.43 -3.85 -1.48", "H 0.33 -0.99 2.93", "H -0.99 -2.99 2.50", "H -2.06 -0.99 3.30", "Si -2.65 -1.44 0.00", "H -3.43 -2.30 0.90", "H -3.49 -0.15 -0.15", "H -0.65 1.41 -0.17", "H 1.16 0.23 0.87", "H -1.33 -4.17 0.04", "N -2.40 -2.05 -1.59", "N 0.22 -3.57 -2.47", "Ga -1.30 -0.78 -2.59", "N -2.53 -5.10 -2.51", "Ga -1.20 2.37 -1.80", "Ga 1.54 0.76 -2.51", "Ga -4.00 0.86 -1.81", "Ga 1.35 -2.34 -1.48", "N -5.34 -6.66 -2.53", "N -5.02 -0.60 -2.53", "H 1.55 -2.59 0.04", "N -2.22 0.91 -2.53", "Ga -4.13 -2.32 -2.51", "Ga -3.77 3.78 -2.41", "Ga -6.55 2.26 -2.42", "N 3.18 0.93 -1.63", "N -4.86 2.45 -1.64", "N 1.78 0.17 -4.36", "N 3.00 -2.10 -2.50", "N -0.99 -1.35 -4.37", "Ga -4.31 -5.18 -1.90", "Ga -0.06 -3.07 -4.33", "N -2.06 3.96 -1.64"]}, "run_times": ["the ground state of a slab in VASP, in PBEsol and then r²SCAN and then HSE06, with its answer to a field (109 atoms): 1,626 s on 16 vCPUs (Intel Xeon).", "a core hole of a slab in VASP, in PBEsol and then r²SCAN and then HSE06, 5 runs (109 atoms): 1,021 to 1,437 s each on 16 vCPUs (AMD EPYC, Intel Xeon)."]}